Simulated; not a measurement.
{"step": "SiF2I2* → SiFI2* + F*", "face": "Mo₅Si₃(110)", "about": "Part of a network of reactions for the thermal atomic layer deposition of Mo5Si3 on itself. The slab was cut from the crystal at rev-vdW-DF2's lattice (a = 9.661, c = 4.905 Å), and is 6.8 Å thick, with its lowest 39% of atoms held and Si outermost. In rev-vdW-DF2 it had the lowest surface energy of 18 endings of 3 low-index faces that aren't polar, each in its smallest cell, at chemical potentials midway between those of the film's equilibria with its two neighbouring solids. In rev-vdW-DF2's tests of this slab with Cl, CO and an adatom, a finer k-mesh than the energies' moved an energy of adsorption by up to 0.01 eV (0.7%), a wider cell (where the site was the same) by 0.010 eV (0.5%), and more held layers by 0.11 eV (5.8%), where the percentages are of those energies' mean size.", "method": "Plane-wave PAW DFT in our DFT code. rev-vdW-DF2 made the structures and vibrations, from starts that learned potentials proposed, and r²SCAN+rVV10, optB88-vdW and RPBE are single points on those structures. optB88-vdW is close kin to rev-vdW-DF2, so their agreement shows little, and RPBE has no dispersion, so it binds large fragments too weakly. A star marks what is adsorbed. Each fragment is alone in its cell on a clean face, where a film that grows is crowded and rough. Energies are electronic, with no zero-point energy unless they say so. The slab is Mo30Si24, with its lowest 21 atoms held, in a cell of 1.01 nm² by 25 Å, with a dipole correction. Its k-mesh is 2×2 shifted for structures and 3×3 for energies, which are extrapolated from a Gaussian smearing of 0.2 eV. Each energy had a search for lower electronic states. rev-vdW-DF2's also tested for a magnet, and the other methods have spin only where it found one. Wavenumbers are with the slab held still, so by the reduced mass the stretch of a bond to one of its atoms is too low, by up to about half where that atom is much the lighter. Reactants and products are each at their lowest found, and apart, from runs that aren't among those timed here. For a metal complex that any cycle doses, a whole silane, H2, O2, O3 and N2O, that is only among the forms in which it lands from the gas. Free molecules and solids were relaxed in rev-vdW-DF2 too, in cells and meshes of their own, and each method has one cutoff for them and the slab. Atoms count as bonded within 1.22 times the sum of their covalent radii plus 0.1 Å, and hollows of different stacking aren't told apart.", "search": "The learned potential PET-MAD began 36 scans and 80 guesses with the bonds half made, and refined the lowest. Another learned potential climbed from 32 copies of the lowest tops. DFT tried 3 of the lowest paths, and a lower one may exist. Moves between sites and conformers are taken to be faster than the step. One calculator jumped between all these structures, which is the likely cause of any warning on its trajectory's energy.", "known_errors": ["Against 15 barriers of small molecules on Ru, Rh, Ir and NiAl, derived from measurements (three are those of functionals that match molecular beams, one of them RPBE), the mean absolute error was 0.41 eV (46% of the mean size) in rev-vdW-DF2, 0.50 (55%) in r²SCAN+rVV10, 0.35 (39%) in optB88-vdW and 0.16 (18%) in RPBE. On average rev-vdW-DF2 put the 7 from the gas 0.56 eV (77%) too low, the 5 splittings on the surface 0.29 eV (31%) too low and the 3 recombinations 0.28 eV (22%) too high. In rev-vdW-DF2, 29 differences between them of over 0.2 eV (0.87 on average) were 58% off, and 86% had the right sign. So rev-vdW-DF2 missed our pass mark (0.2 eV and 25%, with differences under 50% off and 85% right in sign). RPBE met it. Trends between faces are barely tested. No measured case had a halogen, a precursor or a large ligand, or was on Mo or a silicide.", "A random 162 steps were searched again on PET-MAD alone, about three times as hard and from another seed. In rev-vdW-DF2 its top was over 0.1 eV lower (about 14% of a typical barrier) in 24, and that much higher in 11. Only 10 of the lower ones were converged saddles that lead to the products, and those were at most 0.5 eV lower.", "As a test of the program alone, VASP made r²SCAN+rVV10 single points on the same structures for 1099 steps of smaller fragments without spin. Its barriers differed from our DFT code's by a mean 0.004 eV (0.6% of their mean size), and by at most 0.03."], "outcome": "On the lowest proposed path DFT couldn't converge this step's saddle, so the barrier is only an estimate, which may be too high or too low. The top is no stationary point: DFT relaxed it with its reacting coordinates held where PET-MAD's path was highest, and with springs on any other bond within the adsorbate that was about to part. ", "reaction_energy_eV": {"rev-vdW-DF2": -0.9, "r²SCAN+rVV10": -0.72, "optB88-vdW": -0.83, "RPBE": -0.37, "range": "0.53 eV, 75% of their mean size (0.18 eV without RPBE)", "signs": "agree"}, "in_rev-vdW-DF2": {"apart": {"SiF2I2*": "I to 2 Mo", "F*": "F to 1 Si", "SiFI2*": "Si to 1 Si; I to 2 Mo (×2)"}, "at_the_top": {"bonds_to_the_slab_Å": {"I4–Mo(s)": [2.81, 3.35]}, "own_bonds_Å": {"F1–Si2": 1.62, "Si2–F3": 1.6, "Si2–I4": 2.61, "Si2–I5": 2.46}, "bader_charge_e": -0.13, "bader_charges_e": {"F1": -0.86, "Si2": 2.22, "F3": -0.85, "I4": -0.26, "I5": -0.39}, "work_function_eV": {"clean": 4.92, "with_it": 4.93}, "d_band_centre_of_the_bonded_atoms_when_clean_eV": -0.32, "largest_move_of_a_slab_atom_Å": 0.18, "wavenumbers_cm-1": "14i 16 29 36 43 55 97 129 133 155 191 333 402 784 860", "structure_Å": "F1 0.00 0.00 2.97; Si2 1.07 -1.18 3.24; F3 0.67 -1.73 4.69; I4 0.52 -3.30 1.80; I5 3.35 -0.28 3.45; Mo(s) 1.20 -2.63 -0.84; Mo(s) -0.67 -4.67 -1.01"}}, "notes": ["SiF2I2* is taken as it lands from the gas, with no full bond from its Si to the slab. A form with one may be much lower, and may be the one in which it lands on another face.", "In RPBE the reactant lies above the free molecule at this structure, so that method's rates here mean little."], "run_times": ["a search for a fragment's poses with the learned potential PET-MAD (59 atoms): 477 s on 16 vCPUs (Intel Xeon).", "a search for a step's saddles with the learned potential PET-MAD (59 atoms): 2,734 s on 16 vCPUs (AMD EPYC).", "rev-vdW-DF2 search for a saddle and its ends in our DFT code, with the learned potential PET-MAD choosing the steps (59 atoms): 1,587 s on 16 vCPUs (AMD EPYC).", "rev-vdW-DF2 relaxation of a slab in our DFT code (54 atoms): 20 s on 16 vCPUs (AMD EPYC).", "rev-vdW-DF2 single point on a slab in our DFT code, with a search for lower electronic states, 3 runs (54 to 59 atoms): 17 to 266 s each on 16 vCPUs (AMD EPYC, Intel Xeon).", "r²SCAN+rVV10 single point on a slab in our DFT code, with a search for lower electronic states, 2 runs (54 to 59 atoms): 51 to 123 s each on 16 vCPUs (AMD EPYC, Intel Xeon).", "optB88-vdW single point on a slab in our DFT code, with a search for lower electronic states, 2 runs (54 to 59 atoms): 41 to 45 s each on 16 vCPUs (AMD EPYC, Intel Xeon).", "RPBE single point on a slab in our DFT code, with a search for lower electronic states, 2 runs (54 to 59 atoms): 33 to 41 s each on 16 vCPUs (AMD EPYC, Intel Xeon).", "searches for saddles and their ends with a learned potential, and not DFT (59 atoms): 26 s on one shared H100.", "rev-vdW-DF2 force constants of an adsorbate by finite differences in our DFT code (59 atoms): 371 s on 16 vCPUs (AMD EPYC)."]}